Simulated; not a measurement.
{"formula": "TiPt5P", "space_group": "P4/mmm", "property": "magnetic ground state among collinear orders", "method": {"name": "r²SCAN", "program": "dft", "known_error": "On metals with no moment on V to Ni or in an f shell in our tests, it told rightly whether a magnet has a net moment or is an antiferromagnet in 4 of 7, gave moments to 7 of 18 that have no magnetic order, and made weak magnets' moments several times too large. Its competing phases and elements may have used any of our builds. Put on one zero, their energies agreed within 0.13 meV per atom in nine of ten, but about one magnetic run in fifty ended in another state."}, "notes": ["The moments are spins alone, and a site's is that within a sphere whose radius is about 0.4 of its atom's shortest bond.", "The values with spin–orbit coupling rest on a further run, with no atom moved and the spins started along c. All the others leave it out."], "caution": "Some of these results are doubtful; see the notes after them.", "structure": {"cell": {"a": 3.93, "c": 6.887}, "sites": [["Ti", "1a", 0, 0, 0], ["Pt", "1c", 0.5, 0.5, 0], ["Pt", "4i", 0, 0.5, 0.2875], ["P", "1d", 0.5, 0.5, 0.5]], "relaxed_in": "r²SCAN", "starting_structure": "a calculated one, made by putting other elements into a structure from the Materials Project or the Crystallography Open Database and relaxing it with the learned potential PET-OMat"}, "values": {"magnetic_order": "antiferromagnetic", "kind_of_order_is_decided_in_this_method": false, "net_moment_μB_per_formula_unit": 0.0, "site_moments_μB": {"Ti": [0.28, -0.28]}, "with_spin_orbit": {"sizes_of_spin_moments_μB": {"Ti": 0.24}}, "without_it_on_the_same_k_points": {"sizes_of_spin_moments_μB": {"Ti": 0.28}}, "list_of_orders": [{"order": "the ground state's order (spins opposed in all of the Ti–Ti pairs at 3.93 Å and all at 6.89 Å)", "energy_meV_per_magnetic_atom": -3.5}, {"order": "spins opposed in none of the Ti–Ti pairs at 3.93 Å and all at 6.89 Å", "energy_meV_per_magnetic_atom": -2.6}, {"order": "parallel spins", "energy_meV_per_magnetic_atom": 0}, {"order": "spins opposed in all of the Ti–Ti pairs at 3.93 Å and none at 6.89 Å", "energy_meV_per_magnetic_atom": 0.4}]}, "ground_state": {"method": "r²SCAN", "program": "dft", "energy_above_hull_meV_per_atom": 4}, "notes_on_the_results": {"notes": ["By their coarse meshes of k-points, the list's energies can be several meV off.", "The magnetic order is undecided, since the lowest states are too close to rank with confidence. One of them has a net moment of 0.3 μB per formula unit, and the values are for another. Spins are opposed in all of the Ti–Ti pairs at 3.93 Å and in none at 5.56 Å. The spins form alternating (111) layers, 2.6 Å apart. DFT often gives a metal weak moments that the real one lacks, so this one's may not be real.", "This is the lowest state found from seven collinear starts. The list's distances and energies, per Ti, are from rougher runs with fewer k-points, on the structure relaxed from parallel spins. With the full k-points, and relaxed only where that promised a gain, this state lies 3.0 meV per Ti below parallel spins. Relaxing this order promised next to no gain, so its structure is the one to which the parallel start relaxed. The list leaves out the state without moments, which lies at +7.2."]}}